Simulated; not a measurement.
{"formula": "Rb2MnPu2Se6", "space_group": "C2/m", "property": "Bader charges", "method": {"name": "r²SCAN+rVV10, with Bader's analysis of the density", "program": "our DFT code", "known_error": "In our tests on over 100 crystals, our DFT code's and VASP's mean charges of an element differed by 0.01 e in the median, and by about 0.3 e at most, in perchlorates, where our DFT code's match a calculation with all the electrons."}, "notes": ["A Bader charge is not an oxidation state: in a salt it's usually smaller, and in an alloy it also counts how the atoms share the space.", "Our own script averages the atoms' charges, and gives any maximum of the density on a bond between two like atoms of a non-metal or metalloid to those atoms.", "The values leave out spin–orbit coupling.", "The remaining notes are on the crystal's structure and ground state.", "A partly filled 5f shell has several states in r²SCAN, and a calculation can end in one that is up to 0.1 eV per atom above the lowest, with another gap and another ranking of the magnetic orders.", "r²SCAN puts the filled 5f levels of plutonium too high and the empty ones too low, so the real gap may be much wider than r²SCAN's.", "r²SCAN+rVV10 can choose the wrong magnetic order, or give one to a crystal that really has none."], "caution": "The crystal's structure or ground state is in some doubt; see the notes after the results.", "structure": {"cell": {"a": 7.064, "b": 12.158, "c": 8.38, "beta": 106.37}, "sites": [["Rb", "4g", 0, 0.1677, 0], ["Mn", "2c", 0, 0, 0.5], ["Pu", "4h", 0, 0.333, 0.5], ["Se", "4i", 0.2564, 0, 0.3131], ["Se", "8j", 0.2261, 0.1609, 0.69]], "relaxed_in": "r²SCAN+rVV10", "starting_structure": "a calculated one from the Alexandria database"}, "values": {"mean_charges_e": {"Rb": 0.81, "Mn": 1.21, "Pu": 1.81, "Se": -1.08}, "mean_basin_volumes_Å3": {"Rb": 29.2, "Mn": 12.7, "Pu": 20.1, "Se": 36.6}}, "ground_state": {"method": "r²SCAN+rVV10", "program": "our DFT code", "energy_above_hull_meV_per_atom": 65, "magnetic_order": "ferromagnetic", "kind_of_order_is_decided_in_this_method": false}, "notes_on_the_results": {"notes": ["The basins leave out 4% of the cell, where the density is under 0.001 electrons per bohr³.", "The remaining notes are on the crystal's structure and ground state.", "The ground state's moments on plutonium are the spins alone, without the orbital moments that spin–orbit coupling brings. The real moments on plutonium, and their order, may be quite different, or they may vanish.", "The magnetic order is undecided, since the lowest states are too close to rank with confidence.", "A distortion to a lower symmetry shifts atoms by up to 0.02 Å, which is averaged out in the structure that is given."]}, "run_times": {"this_property": ["Our DFT code, r²SCAN+rVV10 single point with Bader charges (44 atoms, 32 k-points, spin-polarised): 15 min on 16 vCPUs (Intel Xeon)."]}}